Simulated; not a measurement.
{"series": "Ions by the loss of Cl from SiEt₄₋ₙClₙ, in the gas", "what_changes": "the number of Et ligands that Cl replaces, n", "about": "These values are gathered from the members' own records, and the series may have further members that aren't given here. A pair of members is compared in the methods that have both. The methods disagree on it if two put it in opposite orders, each by more than any stated margin, and it's otherwise too close to tell if one is within that margin. Signs are counted likewise. A percentage is null where the mean size is within the margin. Agreement between methods doesn't show that they're right.", "quantities": [{"quantity": "the threshold at 0 K of dissociative attachment, with the electron on what is lost, in eV", "methods_and_checks": ["A threshold is the least energy that an electron has to bring for the parts at rest, with no barrier or resonance calculated, and a negative one means that the step gives out energy. Single points in PySCF, in a triple-zeta basis with diffuse functions (quadruple zeta for CCSD(T)), on ωB97X-D3(BJ) structures, with a shared spin–orbit shift and, unless the value is vertical, zero-point energy. A member may never have been made. Each ion has the lowest form that any start reached. Other isomers weren't searched for, and may lie lower. Thresholds of attachment aren't checked against measurements."], "members": [{"member": "e⁻ + SiEt3Cl → SiEt3 + Cl⁻", "ωB97M-V": 1.6, "PBE0-D3(BJ)": 1.46, "r²SCAN-D4": 1.4, "B2GP-PLYP-D3(BJ)": 1.52, "CCSD(T)": 1.54}, {"member": "e⁻ + SiEt2Cl2 → SiEt2Cl + Cl⁻", "ωB97M-V": 1.47, "PBE0-D3(BJ)": 1.33, "r²SCAN-D4": 1.27, "B2GP-PLYP-D3(BJ)": 1.39, "CCSD(T)": 1.43}, {"member": "e⁻ + SiEtCl3 → SiEtCl2 + Cl⁻", "ωB97M-V": 1.3, "PBE0-D3(BJ)": 1.17, "r²SCAN-D4": 1.11, "B2GP-PLYP-D3(BJ)": 1.22, "CCSD(T)": 1.28}, {"member": "e⁻ + SiCl4 → SiCl3 + Cl⁻", "ωB97M-V": 1.15, "PBE0-D3(BJ)": 1.03, "r²SCAN-D4": 0.96, "B2GP-PLYP-D3(BJ)": 1.08, "CCSD(T)": 1.16}], "agreement": {"margin": 0.05, "all methods": {"on_each_member's_sign": {"agree": 4, "disagree": 0}, "on_each_pair's_order": {"agree": 6, "disagree": 0}}, "PBE0-D3(BJ) against ωB97M-V": {"on_each_member's_sign": {"agree": 4, "disagree": 0}, "on_each_pair's_order": {"agree": 6, "disagree": 0}, "mean_difference": -0.133, "mean_absolute_difference_as_percent_of_the_mean_size": 9.6, "mean_absolute_difference_in_changes_between_members_as_percent_of_their_mean_size": 4.6}, "r²SCAN-D4 against ωB97M-V": {"on_each_member's_sign": {"agree": 4, "disagree": 0}, "on_each_pair's_order": {"agree": 6, "disagree": 0}, "mean_difference": -0.195, "mean_absolute_difference_as_percent_of_the_mean_size": 14.1, "mean_absolute_difference_in_changes_between_members_as_percent_of_their_mean_size": 2.6}, "B2GP-PLYP-D3(BJ) against ωB97M-V": {"on_each_member's_sign": {"agree": 4, "disagree": 0}, "on_each_pair's_order": {"agree": 6, "disagree": 0}, "mean_difference": -0.0775, "mean_absolute_difference_as_percent_of_the_mean_size": 5.6, "mean_absolute_difference_in_changes_between_members_as_percent_of_their_mean_size": 2.0}, "CCSD(T) against ωB97M-V": {"on_each_member's_sign": {"agree": 4, "disagree": 0}, "on_each_pair's_order": {"agree": 6, "disagree": 0}, "mean_difference": -0.0275, "mean_absolute_difference_as_percent_of_the_mean_size": 2.4, "mean_absolute_difference_in_changes_between_members_as_percent_of_their_mean_size": 15.1}}}, {"quantity": "the threshold at 0 K of dissociative ionisation, in eV", "methods_and_checks": ["A threshold is the least energy that an electron has to bring for the parts at rest, with no barrier or resonance calculated, and a negative one means that the step gives out energy. Single points in PySCF, in a triple-zeta basis with diffuse functions (quadruple zeta for CCSD(T)), on ωB97X-D3(BJ) structures, with a shared spin–orbit shift and, unless the value is vertical, zero-point energy. A member may never have been made. Each ion has the lowest form that any start reached. Other isomers weren't searched for, and may lie lower. The check that follows covers only the members that are marked as within it. On 16 measured thresholds of dissociative ionisation (of halomethanes, three hydrides and three carbonyls), ωB97M-V is off by a mean of 0.25 eV (2.1%), which passes the limit of 3% that was set beforehand, as do its trends."], "members": [{"member": "e⁻ + SiEt3Cl → SiEt3⁺ + Cl + 2 e⁻", "ωB97M-V": 11.03, "PBE0-D3(BJ)": 10.98, "r²SCAN-D4": 11.04, "B2GP-PLYP-D3(BJ)": 10.98, "CCSD(T)": 11.11}, {"member": "e⁻ + SiEt2Cl2 → SiEt2Cl⁺ + Cl + 2 e⁻", "ωB97M-V": 11.44, "PBE0-D3(BJ)": 11.41, "r²SCAN-D4": 11.45, "B2GP-PLYP-D3(BJ)": 11.39, "CCSD(T)": 11.51}, {"member": "e⁻ + SiEtCl3 → SiEtCl2⁺ + Cl + 2 e⁻", "ωB97M-V": 11.91, "PBE0-D3(BJ)": 11.89, "r²SCAN-D4": 11.92, "B2GP-PLYP-D3(BJ)": 11.85, "CCSD(T)": 11.96}, {"member": "e⁻ + SiCl4 → SiCl3⁺ + Cl + 2 e⁻", "ωB97M-V": 12.49, "PBE0-D3(BJ)": 12.5, "r²SCAN-D4": 12.51, "B2GP-PLYP-D3(BJ)": 12.43, "CCSD(T)": 12.52}], "agreement": {"margin": 0.05, "all methods": {"on_each_member's_sign": {"agree": 4, "disagree": 0}, "on_each_pair's_order": {"agree": 6, "disagree": 0}}, "PBE0-D3(BJ) against ωB97M-V": {"on_each_member's_sign": {"agree": 4, "disagree": 0}, "on_each_pair's_order": {"agree": 6, "disagree": 0}, "mean_difference": -0.0225, "mean_absolute_difference_as_percent_of_the_mean_size": 0.2, "mean_absolute_difference_in_changes_between_members_as_percent_of_their_mean_size": 3.9}, "r²SCAN-D4 against ωB97M-V": {"on_each_member's_sign": {"agree": 4, "disagree": 0}, "on_each_pair's_order": {"agree": 6, "disagree": 0}, "mean_difference": 0.0125, "mean_absolute_difference_as_percent_of_the_mean_size": 0.1, "mean_absolute_difference_in_changes_between_members_as_percent_of_their_mean_size": 0.6}, "B2GP-PLYP-D3(BJ) against ωB97M-V": {"on_each_member's_sign": {"agree": 4, "disagree": 0}, "on_each_pair's_order": {"agree": 6, "disagree": 0}, "mean_difference": -0.055, "mean_absolute_difference_as_percent_of_the_mean_size": 0.5, "mean_absolute_difference_in_changes_between_members_as_percent_of_their_mean_size": 0.8}, "CCSD(T) against ωB97M-V": {"on_each_member's_sign": {"agree": 4, "disagree": 0}, "on_each_pair's_order": {"agree": 6, "disagree": 0}, "mean_difference": 0.0575, "mean_absolute_difference_as_percent_of_the_mean_size": 0.5, "mean_absolute_difference_in_changes_between_members_as_percent_of_their_mean_size": 3.5}}}, {"quantity": "the threshold at 0 K of dissociative attachment, with the electron on what remains, in eV", "methods_and_checks": ["A threshold is the least energy that an electron has to bring for the parts at rest, with no barrier or resonance calculated, and a negative one means that the step gives out energy. Single points in PySCF, in a triple-zeta basis with diffuse functions (quadruple zeta for CCSD(T)), on ωB97X-D3(BJ) structures, with a shared spin–orbit shift and, unless the value is vertical, zero-point energy. A member may never have been made. Each ion has the lowest form that any start reached. Other isomers weren't searched for, and may lie lower. Thresholds of attachment aren't checked against measurements."], "members": [{"member": "e⁻ + SiEt3Cl → SiEt3⁻ + Cl", "ωB97M-V": 4.13, "PBE0-D3(BJ)": 4.12, "r²SCAN-D4": 4.13, "B2GP-PLYP-D3(BJ)": 4.12, "CCSD(T)": 4.01}, {"member": "e⁻ + SiEt2Cl2 → SiEt2Cl⁻ + Cl", "ωB97M-V": 3.36, "PBE0-D3(BJ)": 3.4, "r²SCAN-D4": 3.43, "B2GP-PLYP-D3(BJ)": 3.38, "CCSD(T)": 3.3}, {"member": "e⁻ + SiEtCl3 → SiEtCl2⁻ + Cl", "ωB97M-V": 2.59, "PBE0-D3(BJ)": 2.64, "r²SCAN-D4": 2.7, "B2GP-PLYP-D3(BJ)": 2.62, "CCSD(T)": 2.58}, {"member": "e⁻ + SiCl4 → SiCl3⁻ + Cl", "ωB97M-V": 1.71, "PBE0-D3(BJ)": 1.76, "r²SCAN-D4": 1.84, "B2GP-PLYP-D3(BJ)": 1.75, "CCSD(T)": 1.77}], "agreement": {"margin": 0.05, "all methods": {"on_each_member's_sign": {"agree": 4, "disagree": 0}, "on_each_pair's_order": {"agree": 6, "disagree": 0}}, "PBE0-D3(BJ) against ωB97M-V": {"on_each_member's_sign": {"agree": 4, "disagree": 0}, "on_each_pair's_order": {"agree": 6, "disagree": 0}, "mean_difference": 0.0325, "mean_absolute_difference_as_percent_of_the_mean_size": 1.3, "mean_absolute_difference_in_changes_between_members_as_percent_of_their_mean_size": 2.4}, "r²SCAN-D4 against ωB97M-V": {"on_each_member's_sign": {"agree": 4, "disagree": 0}, "on_each_pair's_order": {"agree": 6, "disagree": 0}, "mean_difference": 0.0775, "mean_absolute_difference_as_percent_of_the_mean_size": 2.6, "mean_absolute_difference_in_changes_between_members_as_percent_of_their_mean_size": 5.4}, "B2GP-PLYP-D3(BJ) against ωB97M-V": {"on_each_member's_sign": {"agree": 4, "disagree": 0}, "on_each_pair's_order": {"agree": 6, "disagree": 0}, "mean_difference": 0.02, "mean_absolute_difference_as_percent_of_the_mean_size": 0.8, "mean_absolute_difference_in_changes_between_members_as_percent_of_their_mean_size": 2.0}, "CCSD(T) against ωB97M-V": {"on_each_member's_sign": {"agree": 4, "disagree": 0}, "on_each_pair's_order": {"agree": 6, "disagree": 0}, "mean_difference": -0.0325, "mean_absolute_difference_as_percent_of_the_mean_size": 2.1, "mean_absolute_difference_in_changes_between_members_as_percent_of_their_mean_size": 7.3}}}]}